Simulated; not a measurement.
{"formula": "MgSeO3", "space_group": "Pnma", "property": "band gap under pressure", "method": {"name": "r²SCAN, from cells of slightly less and more volume with the shape and atoms relaxed, at 0 K", "program": "dft", "known_error": "In our tests of r²SCAN on nine mostly stiff crystals without moments, the gap's dE/d ln V was on average 1.0 eV from the measured one and its dE/dP 7 meV per GPa, though a soft crystal's error per GPa can be many times that."}, "notes": ["The remaining notes are on the crystal's structure and ground state.", "A real form can lie above another if it is made at high pressure or temperature. DFT can also misrank two forms, as r²SCAN puts rutile above anatase, and hcp Co above bcc.", "The gap in r²SCAN is typically 20 to 30% too narrow, by our tests."], "caution": "Some of these results are doubtful; see the notes after them.", "values": {"gap_slope_with_pressure_meV_per_GPa": -6.9, "gap_slope_with_log_volume_eV": 0.64, "least_direct_gap_slope_with_log_volume_eV": 0.35, "hydrostatic_bulk_modulus_GPa": 93.2}, "structure": {"cell": {"a": 5.933, "b": 7.663, "c": 5.004}, "sites": [["Mg", "4a", 0, 0, 0], ["Se", "4c", 0.0224, 0.25, 0.4819], ["O", "4c", 0.0691, 0.25, 0.8208], ["O", "8d", 0.1825, 0.0787, 0.3619]], "relaxed_in": "r²SCAN", "starting_structure": "a calculated one from the Materials Project"}, "ground_state": {"method": "r²SCAN", "program": "dft", "energy_above_hull_meV_per_atom": 37, "band_gap_eV": 4.66, "magnetic_order": "none"}, "notes_on_the_results": {"notes": ["With 2% less and more volume (steps of 0.02 in ln V), and the shape and atoms relaxed, the pressure changes by +1.96 and −1.77 GPa, which is a bulk modulus of 93.2 GPa. Each 1% of volume changes a by 0.37%, b by 0.39% and c by 0.24%.", "The r²SCAN gap changes by −12 meV when squeezed and by +13 meV when stretched, so dE/d ln V is 0.64 eV and dE/dP is −6.9 meV per GPa.", "The least direct gap changes by −7 meV when squeezed and by +7 meV when stretched, so its dE/d ln V is 0.35 eV and its dE/dP is −3.8 meV per GPa.", "A slope of under 1 eV in the volume is within the method's error, so even its sign is unsure.", "The remaining notes are on the crystal's structure and ground state.", "The crystal lies 37 meV per atom above another structure of this formula, one built by analogy with a form of NiSeO₃, in space group C2/c."]}, "run_times": {"this_property": ["r²SCAN relaxation in a fixed cell, 6 runs (20 atoms, 180 k-points): from 11 s (1 step) to 23 s (6 steps) on 16 vCPUs (AMD EPYC), summing to 1.7 min.", "r²SCAN single point with band energies, 3 runs (20 atoms, 54 k-points): from 5 s (bands at 41 k-points) to 8 s (bands at 43 k-points) on 16 vCPUs (AMD EPYC), summing to 20 s.", "Together these used 32 vCPU-minutes."]}}